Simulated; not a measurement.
{"material": "amorphous SiO₂/largely crystalline HfO₂ with an oxide layer of 50% La and 50% Tm", "family": "dipole layers between amorphous silica and largely crystalline hafnia", "design": {"dopant": "La", "codopant": "Tm", "share": 50}, "added_cations_1e14_per_cm2": {"La": 3.63, "Tm": 3.63}, "method": "Learned potentials made this structure. NEP89 quenched the two films, and PET-MAD relaxed them, and then, with every mass set to 25 u, melted the middle of the stack at 5000 K, held it at 3200 K for 4.5 ps, cooled it to 1400 K in 9 ps and then to 100 K, and relaxed it. r²SCAN in our DFT code at 500 eV (PAW, Γ point, dipole correction) then relaxed it for up to 12 steps, towards 0.12 eV/Å. Atoms tagged 0 stayed where the potentials put them, and those tagged 2 moved as one body. The undoped stacks' and crystalline oxides' values were calculated beforehand in our DFT code, with the same PAW files. A threshold shift is the vacuum step of a blank, which is the same stack with a layer of HfO₂, less this stack's. The learned potential is poor for open 4f shells, so it melted Lu in place of Tm, and only the DFT relaxation tells the two apart. There Tm is trivalent, with its 4f electrons held in the core, so their levels are left out of the gap.", "check_against_measurements": "This method missed its check: for six elements, differences between mean shifts were 0.32 V off, where 0.25 was allowed and predicting no change gives 0.44. That supports a large change's direction, and not its size. The other quantities are unchecked. No measured shift was compared for Tm.", "limits": "There is no silicon channel, gate metal or fixed charge, and the layer was put at the interface by hand. The potentials have no explicit long-range electrostatics. PET-MAD's energies favour large dipoles more than r²SCAN's do, so it probably exaggerates differences between layers. The slab's free faces can set its gap. The melt's height is fixed by an assumed volume for each oxide, which the added thickness mostly repeats.", "note": "This is one small glass. Its step scatters from glass to glass by 0.6 to 1.2 V, depending on the layer, so only the mean of many is a prediction. A state's shares are as our DFT code divides it among the atoms, and another division would give other shares.", "caution": "Some of these results are doubtful; see the notes after them.", "zero_of_the_shifts": "The blank only adds HfO₂ to HfO₂, which should shift nothing, yet its vacuum step lies 0.26 ± 0.05 V from that of the stack with no layer, for an unknown cause. So the zero of these shifts is unsure by about that much, and those from the blank were mostly more negative than the measured ones.", "threshold_shift_of_all_cells_V": {"mean": -0.441, "standard_error": 0.075, "cells": 128, "mean_from_the_stack_with_no_layer": -0.177}, "r2SCAN": {"vacuum_step_hafnia_less_silica_eV": -1.329, "slab_gap_eV": 3.489, "highest_filled_state_shares": {"Si": 0.0, "O": 0.93, "Hf": 0.02, "La": 0.04, "Tm": 0.01}, "lowest_empty_state_shares": {"Si": 0.0, "O": 0.4, "Hf": 0.6, "La": 0.0, "Tm": 0.0}, "threshold_shift_V": 0.368, "largest_force_left_eV_per_angstrom": 0.111, "dopants": {"La": {"effective_coordination_number": 4.8, "oxygen_bond_angstrom": 2.41, "share_of_its_oxygens_on_Si": 0.35, "share_of_its_oxygens_on_Hf": 0.7}, "Tm": {"effective_coordination_number": 5.8, "oxygen_bond_angstrom": 2.252, "share_of_its_oxygens_on_Si": 0.36, "share_of_its_oxygens_on_Hf": 0.64}}, "Si_O_Si_bridges": 41, "oxygens_on_one_Si": 14, "O_O_bonds": 0}, "structure_from_the_learned_potentials": {"cell_angstrom": [10.5, 10.5, 29.0], "elements": "Si O Si O O Si Si O Si O O O O Si O Si O O O O Si O Si O O Si Si Si O O O O Si O O Si O O O Si O O O Si O Si O O O O O O O Si Si O O O O O O O Si Si Si O Si O O Si O O Hf Hf Hf Hf Hf O O O Hf Hf O Hf Hf O O O O O O Hf O O O O O O Hf Hf O Hf O O O O O O Hf O O O Hf O Hf O Hf Hf O O O O O Hf O Hf O O O O O Hf Hf O Hf Hf O O O O O O O O La O O Tm La O O Tm O Tm Tm O O O O O La La O O", "tags": "11110010100100000000010111100001010100101010001010110011000111111111001122212222211122112112121211111212111212122212112122121212122112212111212211111111111111111111", "positions_angstrom": [[6.945, 4.706, 8.875], [3.967, 1.617, 9.619], [2.574, 2.297, 10.109], [2.735, 0.616, 14.892], [0.617, 8.298, 5.572], [5.634, 7.336, 8.252], [4.544, 4.207, 10.727], [6.863, 6.361, 8.702], [9.232, 8.62, 18.271], [8.092, 10.269, 7.648], [0.619, 5.64, 5.708], [5.128, 7.91, 9.692], [3.835, 1.949, 5.082], [0.667, 4.243, 6.538], [4.625, 6.351, 7.426], [8.202, 0.136, 6.054], [4.425, 3.103, 7.323], [7.179, 9.641, 5.242], [0.771, 4.534, 8.136], [8.822, 2.155, 8.282], [4.677, 1.736, 8.161], [5.6, 4.043, 9.462], [8.435, 2.931, 6.915], [9.932, 1.378, 11.993], [4.719, 3.297, 11.998], [0.603, 5.412, 11.718], [0.58, 2.494, 12.221], [1.352, 7.004, 6.168], [7.817, 1.752, 5.931], [5.42, 7.312, 5.08], [9.778, 3.491, 6.215], [2.429, 9.686, 9.74], [3.579, 0.453, 5.724], [8.557, 9.697, 12.339], [2.006, 3.444, 6.105], [5.705, 7.105, 11.061], [9.753, 10.49, 5.573], [1.272, 7.04, 7.801], [1.3, 6.017, 10.354], [5.799, 8.831, 5.646], [5.217, 8.184, 12.137], [2.869, 7.014, 5.619], [0.686, 2.741, 13.798], [7.788, 0.97, 8.696], [6.238, 1.427, 8.485], [0.658, 9.84, 6.07], [8.037, 4.641, 10.082], [2.009, 0.063, 5.515], [9.564, 6.506, 9.234], [0.725, 9.852, 7.678], [7.988, 0.598, 10.249], [1.125, 0.66, 17.074], [3.978, 0.544, 7.302], [3.627, 3.347, 5.927], [8.603, 6.111, 10.522], [1.402, 1.561, 9.218], [5.976, 8.555, 7.239], [4.214, 4.76, 5.328], [7.401, 4.099, 7.438], [1.298, 5.609, 13.11], [7.328, 6.98, 11.116], [4.813, 5.775, 11.133], [6.34, 1.868, 15.69], [0.606, 6.019, 8.885], [9.238, 0.108, 11.208], [3.026, 3.876, 10.093], [1.116, 10.4, 9.173], [5.757, 1.549, 14.228], [4.566, 9.791, 5.164], [4.319, 6.324, 5.824], [10.36, 10.053, 10.166], [0.294, 3.83, 11.368], [6.891, 4.394, 22.388], [9.479, 2.641, 23.487], [4.228, 9.643, 23.479], [1.994, 7.431, 17.384], [9.481, 9.64, 23.484], [8.332, 0.894, 23.912], [5.482, 6.142, 21.904], [2.761, 6.143, 22.099], [1.645, 4.394, 22.39], [3.24, 5.985, 19.883], [3.225, 3.706, 14.985], [1.044, 3.615, 18.084], [9.478, 6.14, 23.486], [5.522, 4.397, 23.863], [1.765, 4.28, 20.203], [2.791, 2.435, 18.081], [0.272, 7.896, 23.853], [8.585, 4.492, 20.499], [4.773, 0.961, 19.596], [1.645, 7.894, 22.383], [1.345, 6.743, 19.436], [8.331, 4.394, 23.914], [3.794, 6.808, 18.175], [0.272, 4.389, 23.86], [9.207, 5.378, 15.403], [0.362, 8.66, 18.018], [3.548, 9.257, 11.338], [3.163, 0.477, 16.79], [1.945, 1.05, 20.345], [6.894, 7.889, 22.384], [5.176, 1.335, 16.781], [2.758, 2.646, 22.103], [8.402, 8.148, 16.99], [7.816, 2.777, 18.244], [3.747, 7.8, 20.634], [0.234, 2.636, 21.904], [3.539, 2.485, 19.963], [8.012, 6.14, 22.093], [3.05, 8.962, 16.376], [5.479, 2.652, 21.903], [6.895, 0.894, 22.385], [2.758, 9.644, 22.091], [0.748, 0.15, 18.914], [5.521, 0.895, 23.852], [8.736, 2.59, 19.979], [4.351, 9.431, 19.745], [8.332, 7.887, 23.912], [4.875, 6.618, 15.791], [8.007, 2.645, 22.098], [3.082, 7.897, 23.91], [7.41, 1.095, 20.32], [4.229, 2.645, 23.489], [1.999, 5.17, 17.175], [1.642, 0.893, 22.385], [9.864, 4.91, 18.282], [3.081, 0.892, 23.91], [2.711, 9.762, 18.684], [0.23, 9.645, 21.899], [5.522, 7.894, 23.856], [6.207, 7.643, 16.713], [8.265, 4.472, 16.88], [3.081, 4.397, 23.92], [4.23, 6.144, 23.489], [9.905, 5.975, 19.953], [5.481, 9.639, 21.896], [8.931, 7.627, 19.548], [6.681, 3.45, 15.896], [4.34, 4.289, 19.536], [0.237, 6.139, 21.906], [0.091, 3.224, 16.403], [0.272, 0.889, 23.858], [8.004, 9.641, 22.102], [10.069, 1.178, 15.32], [9.063, 10.209, 18.642], [6.877, 8.381, 14.957], [1.246, 4.668, 15.014], [6.418, 9.922, 13.298], [7.646, 0.952, 16.041], [6.935, 5.839, 17.346], [3.773, 2.161, 13.489], [1.176, 7.141, 15.568], [1.944, 8.983, 14.521], [6.867, 0.67, 18.304], [2.259, 8.62, 12.525], [10.446, 9.554, 14.703], [5.772, 9.112, 18.323], [4.308, 0.206, 12.351], [2.092, 1.973, 11.683], [4.492, 4.65, 16.721], [9.235, 7.57, 14.699], [10.44, 2.076, 19.075], [9.59, 6.101, 11.814]]}, "structure_after_r2SCAN": {"cell_angstrom": [10.5, 10.5, 29.0], "elements": "Si O Si O O Si Si O Si O O O O Si O Si O O O O Si O Si O O Si Si Si O O O O Si O O Si O O O Si O O O Si O Si O O O O O O O Si Si O O O O O O O Si Si Si O Si O O Si O O Hf Hf Hf Hf Hf O O O Hf Hf O Hf Hf O O O O O O Hf O O O O O O Hf Hf O Hf O O O O O O Hf O O O Hf O Hf O Hf Hf O O O O O Hf O Hf O O O O O Hf Hf O Hf Hf O O O O O O O O La O O Tm La O O Tm O Tm Tm O O O O O La La O O", "tags": "11110010100100000000010111100001010100101010001010110011000111111111001122212222211122112112121211111212111212122212112122121212122112212111212211111111111111111111", "positions_angstrom": [[6.971, 4.713, 8.87], [4.012, 1.62, 9.626], [2.615, 2.306, 10.073], [3.204, 0.48, 14.806], [0.617, 8.298, 5.572], [5.634, 7.336, 8.252], [4.592, 4.206, 10.672], [6.863, 6.361, 8.702], [9.809, 8.463, 18.096], [8.092, 10.269, 7.648], [0.619, 5.64, 5.708], [5.176, 7.933, 9.706], [3.835, 1.949, 5.082], [0.667, 4.243, 6.538], [4.625, 6.351, 7.426], [8.202, 0.136, 6.054], [4.425, 3.103, 7.323], [7.179, 9.641, 5.242], [0.771, 4.534, 8.136], [8.822, 2.155, 8.282], [4.677, 1.736, 8.161], [5.626, 4.035, 9.406], [8.435, 2.931, 6.915], [10.011, 1.415, 11.95], [4.852, 3.296, 11.917], [0.691, 5.415, 11.696], [0.708, 2.473, 12.202], [1.352, 7.004, 6.168], [7.817, 1.752, 5.931], [5.42, 7.312, 5.08], [9.778, 3.491, 6.215], [2.55, 9.726, 9.628], [3.579, 0.453, 5.724], [8.779, 9.643, 12.287], [2.006, 3.444, 6.105], [5.773, 7.077, 11.069], [9.753, 10.49, 5.573], [1.272, 7.04, 7.801], [1.349, 6.027, 10.327], [5.799, 8.831, 5.646], [5.314, 8.13, 12.166], [2.869, 7.014, 5.619], [0.913, 2.691, 13.766], [7.788, 0.97, 8.696], [6.238, 1.427, 8.485], [0.658, 9.84, 6.07], [8.065, 4.635, 10.073], [2.009, 0.063, 5.515], [9.588, 6.5, 9.229], [0.725, 9.852, 7.678], [8.06, 0.57, 10.238], [1.694, 0.515, 17.01], [3.978, 0.544, 7.302], [3.627, 3.347, 5.927], [8.657, 6.09, 10.522], [1.464, 1.591, 9.146], [5.976, 8.555, 7.239], [4.214, 4.76, 5.328], [7.401, 4.099, 7.438], [1.378, 5.686, 13.081], [7.396, 6.977, 11.099], [4.853, 5.774, 11.073], [6.829, 1.748, 15.516], [0.626, 6.016, 8.878], [9.359, 0.126, 11.166], [3.067, 3.883, 10.067], [1.207, 10.425, 9.128], [6.129, 1.487, 14.089], [4.566, 9.791, 5.164], [4.319, 6.324, 5.824], [10.485, 10.08, 10.146], [0.424, 3.83, 11.379], [7.599, 4.226, 22.222], [10.186, 2.472, 23.32], [4.936, 9.475, 23.313], [2.576, 7.304, 17.266], [10.188, 9.472, 23.318], [9.039, 0.726, 23.746], [6.19, 5.973, 21.737], [3.468, 5.974, 21.932], [2.352, 4.226, 22.224], [3.864, 5.821, 19.701], [3.584, 3.614, 14.851], [1.641, 3.455, 17.982], [10.185, 5.971, 23.319], [6.23, 4.228, 23.696], [2.452, 4.084, 20.046], [3.402, 2.295, 17.917], [0.98, 7.727, 23.686], [9.086, 4.328, 20.333], [5.404, 0.795, 19.417], [2.352, 7.726, 22.216], [1.937, 6.565, 19.322], [9.038, 4.226, 23.748], [4.402, 6.657, 18.003], [0.979, 4.221, 23.694], [9.784, 5.258, 15.325], [0.944, 8.501, 17.905], [3.759, 9.281, 11.164], [3.715, 0.323, 16.677], [2.616, 0.878, 20.183], [7.601, 7.72, 22.218], [5.712, 1.21, 16.644], [3.465, 2.477, 21.936], [8.974, 7.968, 16.833], [8.438, 2.572, 18.051], [4.363, 7.632, 20.478], [0.941, 2.468, 21.738], [4.18, 2.342, 19.785], [8.72, 5.971, 21.926], [3.65, 8.819, 16.227], [6.186, 2.483, 21.737], [7.602, 0.725, 22.218], [3.465, 9.476, 21.925], [1.339, -0.03, 18.827], [6.228, 0.727, 23.685], [9.326, 2.434, 19.798], [4.959, 9.267, 19.596], [9.039, 7.718, 23.746], [5.474, 6.434, 15.584], [8.715, 2.477, 21.931], [3.789, 7.729, 23.743], [8.052, 0.918, 20.15], [4.936, 2.477, 23.322], [2.539, 5.037, 17.081], [2.35, 0.725, 22.218], [10.44, 4.749, 18.213], [3.789, 0.724, 23.744], [3.296, 9.568, 18.553], [0.938, 9.476, 21.732], [6.23, 7.726, 23.689], [6.762, 7.455, 16.582], [8.837, 4.316, 16.768], [3.788, 4.228, 23.753], [4.937, 5.976, 23.322], [10.462, 5.84, 19.846], [6.188, 9.471, 21.73], [9.508, 7.486, 19.394], [7.242, 3.307, 15.745], [4.986, 4.132, 19.374], [0.945, 5.97, 21.739], [0.576, 3.094, 16.363], [0.979, 0.72, 23.692], [8.712, 9.472, 21.936], [10.536, 1.015, 15.313], [9.628, 10.056, 18.43], [7.4, 8.237, 14.833], [1.594, 4.628, 14.961], [6.686, 9.783, 13.25], [8.108, 0.777, 15.808], [7.51, 5.68, 17.229], [4.076, 2.042, 13.392], [1.739, 7.008, 15.479], [2.455, 8.838, 14.387], [7.429, 0.511, 18.136], [2.471, 8.617, 12.324], [10.952, 9.414, 14.617], [6.348, 8.954, 18.152], [4.572, 0.176, 12.211], [2.184, 1.923, 11.629], [4.992, 4.495, 16.49], [9.715, 7.458, 14.49], [11.06, 1.902, 18.996], [9.653, 6.059, 11.807]]}, "notes_on_the_results": {"known_limit": "Where our DFT code holds a lanthanide's 4f shell in the core, it uses pslibrary's PAW files with an added f projector. That projector was set by agreement with VASP, so a repeat in VASP isn't wholly independent. "}, "run_times": ["melt and quench of 2 cells with the learned potential PET-MAD, 64 runs (164 atoms): 2,121 to 5,505 s each on 4 vCPUs (AMD EPYC, Intel Xeon).", "r²SCAN relaxation in our DFT code, 128 runs (164 atoms): 119 to 1,366 s each on 16 vCPUs (AMD EPYC, Intel Xeon).", "HSE06 single point in our DFT code, 4 runs (164 atoms): 464 to 1,400 s each on 16 vCPUs (AMD EPYC, Intel Xeon)."]}